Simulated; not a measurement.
{"series": "Reduction of M(IV) with 1 × fluoride, at a net charge of +2, to M(III), with a proton for each electron", "what_changes": "the element M", "about": "These values are gathered from the members' own records, and the series may have further members that aren't given here. A pair of members is compared in the methods that have both. The methods disagree on it if two put it in opposite orders, each by more than any stated margin, and it's otherwise too close to tell if one is within that margin. Signs are counted likewise. A percentage is null where the mean size is within the margin. Agreement between methods doesn't show that they're right.", "quantities": [{"quantity": "standard potential against the hydrogen electrode, in V, with 12 outer waters", "methods_and_checks": ["Single points in def2-TZVPD and SMD water, with any CCSD(T) in a local approximation (DLPNO) and near its basis limit, on B3LYP-D4's structures and vibrations of the lowest forms that a learned potential proposed, at 25 °C. Any CCSD(T) has ωB97M-V's outer waters. All methods share their arrangements, which scatter by about 6 kJ/mol a solute, so small differences between members may be chance. Against 76 potentials that were measured, or follow from measured constants, ωB97M-V's values with 12 outer waters were 0.20 V off on average (34% of their mean size), with a mean error of +0.12. The other methods' average misses were: PBE0-D3(BJ) 0.19, r²SCAN-D4 0.31, CCSD(T) 0.08 (on 12). Between like-charged cases that differ only in the ion or the ligand, the 104 changes were off by 35% of their measured mean size, and 96% of the 83 of 0.2 V or more had the right sign. Within one oxidation state, the 46 changes were off by 14% of their measured mean size, and 100% of the 35 of 0.2 V or more had the right sign. The check of ωB97M-V, whose marks were 0.3 V, 50% and 85%, was passed."], "members": [{"member": "Ti", "note": "[TiF(OH)(H₂O)₄]²⁺ + H⁺ + e⁻ ⇌ [TiF(H₂O)₅]²⁺. Its record lists a doubt.", "ωB97M-V": 0.46, "PBE0-D3(BJ)": 0.26, "r²SCAN-D4": -0.33}, {"member": "Ru", "note": "[RuF(OH)(H₂O)₄]²⁺ + H⁺ + e⁻ ⇌ [RuF(H₂O)₅]²⁺.", "ωB97M-V": 1.43, "PBE0-D3(BJ)": 1.13, "r²SCAN-D4": 0.63}], "agreement": {"margin": 0.05, "all methods": {"on_each_member's_sign": {"agree": 1, "disagree": 1}, "on_each_pair's_order": {"agree": 1, "disagree": 0}}, "PBE0-D3(BJ) against ωB97M-V": {"on_each_member's_sign": {"agree": 2, "disagree": 0}, "on_each_pair's_order": {"agree": 1, "disagree": 0}, "mean_difference": -0.25, "mean_absolute_difference_as_percent_of_the_mean_size": 26.5, "mean_absolute_difference_in_changes_between_members_as_percent_of_their_mean_size": 10.3}, "r²SCAN-D4 against ωB97M-V": {"on_each_member's_sign": {"agree": 1, "disagree": 1}, "on_each_pair's_order": {"agree": 1, "disagree": 0}, "mean_difference": -0.795, "mean_absolute_difference_as_percent_of_the_mean_size": 84.1, "mean_absolute_difference_in_changes_between_members_as_percent_of_their_mean_size": 1.0}}}, {"quantity": "standard potential against the hydrogen electrode, in V, with no outer waters", "methods_and_checks": ["Single points in def2-TZVPD and SMD water, with any CCSD(T) in a local approximation (DLPNO) and near its basis limit, on B3LYP-D4's structures and vibrations of the lowest forms that a learned potential proposed, at 25 °C. Each species' form was chosen by ωB97M-V, allowing for outer waters, and so needn't be its lowest without them, or in another method. Against 76 potentials that were measured, or follow from measured constants, ωB97M-V's values with no outer waters were 0.47 V off on average (83% of their mean size), with a mean error of +0.43. The other methods' average misses were: PBE0-D3(BJ) 0.36, r²SCAN-D4 0.27, LC-ωPBE-D3(BJ) 0.44, CCSD(T) 0.29 (on 12). Between like-charged cases that differ only in the ion or the ligand, the 104 changes were off by 29% of their measured mean size, and 99% of the 83 of 0.2 V or more had the right sign. Within one oxidation state, the 46 changes were off by 18% of their measured mean size, and 100% of the 35 of 0.2 V or more had the right sign. The check of ωB97M-V, whose marks were 0.3 V, 50% and 85%, was missed."], "members": [{"member": "Ti", "note": "[TiF(OH)(H₂O)₄]²⁺ + H⁺ + e⁻ ⇌ [TiF(H₂O)₅]²⁺. Its record lists a doubt.", "ωB97M-V": 0.71, "PBE0-D3(BJ)": 0.57, "r²SCAN-D4": 0.01, "LC-ωPBE-D3(BJ)": 0.8}, {"member": "Ru", "note": "[RuF(OH)(H₂O)₄]²⁺ + H⁺ + e⁻ ⇌ [RuF(H₂O)₅]²⁺.", "ωB97M-V": 1.6, "PBE0-D3(BJ)": 1.28, "r²SCAN-D4": 0.8, "LC-ωPBE-D3(BJ)": 1.51}], "agreement": {"margin": 0.05, "all methods": {"on_each_member's_sign": {"agree": 1, "disagree": 0, "too_close_to_tell": 1}, "on_each_pair's_order": {"agree": 1, "disagree": 0}}, "PBE0-D3(BJ) against ωB97M-V": {"on_each_member's_sign": {"agree": 2, "disagree": 0}, "on_each_pair's_order": {"agree": 1, "disagree": 0}, "mean_difference": -0.23, "mean_absolute_difference_as_percent_of_the_mean_size": 19.9, "mean_absolute_difference_in_changes_between_members_as_percent_of_their_mean_size": 20.2}, "r²SCAN-D4 against ωB97M-V": {"on_each_member's_sign": {"agree": 1, "disagree": 0, "too_close_to_tell": 1}, "on_each_pair's_order": {"agree": 1, "disagree": 0}, "mean_difference": -0.75, "mean_absolute_difference_as_percent_of_the_mean_size": 64.9, "mean_absolute_difference_in_changes_between_members_as_percent_of_their_mean_size": 11.2}, "LC-ωPBE-D3(BJ) against ωB97M-V": {"on_each_member's_sign": {"agree": 2, "disagree": 0}, "on_each_pair's_order": {"agree": 1, "disagree": 0}, "mean_difference": 0.0, "mean_absolute_difference_as_percent_of_the_mean_size": 7.8, "mean_absolute_difference_in_changes_between_members_as_percent_of_their_mean_size": 20.2}}}]}